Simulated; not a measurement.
{"formula": "TiFeCo2", "space_group": "P4/mmm", "property": "Bader charges", "method": {"name": "r²SCAN, with Bader's analysis of the density", "program": "our DFT code", "known_error": "In our tests on over 100 crystals, our DFT code's and VASP's mean charges of an element differed by 0.01 e in the median, and by about 0.3 e at most, in perchlorates, where our DFT code's match a calculation with all the electrons."}, "notes": ["A Bader charge is not an oxidation state: in a salt it's usually smaller, and in an alloy it also counts how the atoms share the space.", "Our own script averages the atoms' charges, and gives any maximum of the density on a bond between two like atoms of a non-metal or metalloid to those atoms.", "Electrons between the atoms, as in an electride, count as an atom's unless the density has a maximum there.", "The remaining notes are on the crystal's structure and ground state.", "r²SCAN puts the magnetic metals Cr, Fe and Co too low in energy beside many of their compounds, so one that has been made can seem unstable, most of all where that element is among its competing phases.", "r²SCAN can give a metal moments that are too large, or that the real one lacks, and can choose the wrong order."], "caution": "The crystal's structure or ground state is in some doubt; see the notes after the results.", "values": {"mean_charges_e": {"Ti": 1.32, "Fe": 0.17, "Co": -0.74}, "mean_basin_volumes_Å3": {"Ti": 9.4, "Fe": 11.9, "Co": 14.0}}, "structure": {"cell": {"a": 4.11, "c": 2.914}, "sites": [["Ti", "1a", 0, 0, 0], ["Fe", "1c", 0.5, 0.5, 0], ["Co", "2e", 0, 0.5, 0.5]], "relaxed_in": "r²SCAN", "starting_structure": "a calculated one from the Alexandria database"}, "ground_state": {"method": "r²SCAN", "program": "our DFT code", "energy_above_hull_meV_per_atom": 57, "magnetic_order": "ferromagnetic"}, "notes_on_the_results": {"notes": ["The remaining notes are on the crystal's structure and ground state.", "The crystal's relaxation moved far from the starting structure.", "Another structure of this formula, one built by analogy with a form of TiMnCo₂, in space group Fm-3m, lies 51 meV per atom below the crystal."]}, "run_times": {"this_property": ["Our DFT code, r²SCAN single point with Bader charges (4 atoms, 4,096 k-points, spin-polarised): 89 s on 4 vCPUs (Intel Xeon)."]}}